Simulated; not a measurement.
{"formula": "MnTiO3", "space_group": "R-3", "property": "the optical frequencies, with the atoms that move in each", "method": {"name": "lattice dynamics at Γ, starting from the crystal as relaxed in HSE06+D3", "program": "our DFT code", "run_in": "HSE06+D3", "as_run": ["Our DFT code calculated the vibrations at Γ by perturbation theory in HSE06+D3, for the relaxed crystal, in its magnetic order. The force constants come from a coarser k-mesh than usual, on which soft polar vibrations come out too soft."], "in_general": "The harmonic frequencies at the zone centre of the primitive cell are calculated in the ground state's own method and magnetic order, for a metal or an insulator. They leave out the longitudinal shift, anharmonicity and the rest of the zone, so they can't show that a crystal is stable. Against 15 or more crystals' measurements, r²SCAN's and HSE06's highest frequency was typically 2 or 3% off, more if soft. Our DFT code gives the force constants, or VASP the forces on displaced atoms, from which our own scripts take them. The scripts impose the crystal's symmetry and the acoustic sum rule, and find the modes."}, "notes": ["Our DFT code calculated the vibrations at Γ by perturbation theory in HSE06+D3, for the relaxed crystal, in its magnetic order. The force constants come from a coarser k-mesh than usual, on which soft polar vibrations come out too soft."], "caution": "Some of these results are doubtful; see the notes after them.", "values": {"lowest_optical_vibration_at_Γ_in_cm⁻¹": 168, "highest_vibration_at_Γ_without_the_longitudinal_shift_in_cm⁻¹": 712}, "structure": {"cell": {"a": 5.092, "c": 14.149}, "sites": [["Mn", "6c", 0, 0, 0.1408], ["Ti", "6c", 0, 0, 0.3525], ["O", "18f", 0.0143, 0.3776, 0.9227]], "relaxed_in": "HSE06+D3", "starting_structure": "a measured one from the Crystallography Open Database"}, "notes_on_the_results": {"notes": ["Optical vibrations at Γ in cm⁻¹, each with the element that has the largest share of its kinetic energy: 168 (88% Mn), 199 (×2, 89% Mn), 215 (×2, 59% Mn), 226 (55% Mn), 243 (88% Ti), 269 (×2, 91% O), 295 (×2, 71% O), 343 (×2, 53% Ti), 367 (98% O), 384 (73% O), 421 (×2, 91% O), 483 (×2, 69% O), 487 (99% O), 505 (58% O), 527 (×2, 88% O), 616 (×2, 87% O), 711 (95% O), 712 (99% O). In a polar crystal these are the transverse frequencies.", "Each element's frequency in cm⁻¹, if one of its atoms moved in every primitive cell, all in step, with the other atoms held, as a root mean square over sites and directions: Mn 201, Ti 351 and O 460. The root mean square of all the frequencies at Γ, with the three acoustic ones as zero, is 400 cm⁻¹."], "on_the_method": {"caveats": ["D3's coefficients change steeply with this crystal's size, which may have given it a false cell, energy, modulus or magnetic order."]}}, "run_times": {"this_calculation": ["Our DFT code, HSE06+D3 DFPT Γ-point phonons with their ground state (10 atoms, 50 k-points, spin-polarised): 23 min on 16 vCPUs (Intel Xeon)."]}}